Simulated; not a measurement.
{"conductor": "ZrN (rock salt)", "boundary": "Σ25 (430)[001] symmetric tilt boundary", "disorientation_deg": 16.3, "series": ["The resistance of grain boundaries in ZrN (rock salt): symmetric tilt about [001]", "The resistance of the Σ25 (430)[001] symmetric tilt boundary in cubic conductors"], "method": "Landauer transmission at zero bias between two semi-infinite perfect crystals, from plane-wave PAW DFT in our DFT code, in r²SCAN, PBEsol and LAK (the meta-GGA of Lebeda, Aschebrock and Kümmel), all on one structure. The junction's potential comes from a slab of 234 atoms, with about 15 Å or more of each crystal, k-points that span 57 Å or more, Fermi–Dirac occupations at 300 K and no search for lower electronic states. Each crystal's potential comes from a bulk run of its own. The plane waves fade out smoothly around 510 eV in r²SCAN, 480 eV in PBEsol and 570 eV in LAK. The conductance per area, G, is averaged over the electrons' energies at 300 K, with the atoms at rest, and is summed over 260 inequivalent k-points in r²SCAN, which the program refined. With G₁ and G₂ the perfect crystals' ballistic conductances, the specific resistance is 1/G − (1/G₁ + 1/G₂)/2, a formula that takes the arriving electrons' directions to be randomised. 1 fΩ m² is 10⁻¹⁵ Ω m². In r²SCAN, PBEsol and LAK we left out the program's second self-consistent run, at 300 K and on refined k-points.", "structure_found_by": "The clean boundary is flat, ordered and at 0 K. 1,130 trials on interatomic potentials, ranked by the learned potential PET-MAD, proposed its forms, at the crystal's own composition. r²SCAN relaxed the best in a periodic bicrystal, whose boundaries are about 12 Å apart, and this is the lowest that ended soundly, or the simplest that ties with it. It was then set between two perfect crystals at r²SCAN's lattice, which were held at the offset of that bicrystal's grains, and r²SCAN relaxed the 24 Å between them again, in a slab with about 7 Å or more of each.", "tests": "On 15 ordered grain boundaries in 11 conductors, 25 Å of each crystal in the slab changed the resistance by at most 0.5%. Relaxing a region about 10 Å thicker around each of those boundaries changed its resistance by at most 2%. As a second code, SIESTA with TBtrans repeated 200 of our smaller ordered boundaries in PBEsol, on the same structures and by the same formula. Of those, 95 had a guest, and 183 were drawn at random. It gave no result on 2 more. Our DFT code's whole resistance differed from SIESTA's by a median 1.3%, and by at most 20%.", "lab_check": "We found no usable measurement of the resistance of a boundary or fault in such a compound. On elemental metals' clean boundaries this method missed its lab check, as in earlier studies, since real polycrystals resisted up to several times as much.", "doubts": ["Some of these results are doubtful; see the notes after them."], "results": {"r²SCAN": {"specific_resistance_fOhm_m2": 0.688, "conductance_per_fOhm_m2": 0.6358, "perfect_crystal's_ballistic_conductance_per_fOhm_m2": 1.13, "percent_of_channels_reflected": 43.7, "program's_estimate_of_the_k_sum's_error_in_the_conductance_percent": 0.6}, "PBEsol": {"specific_resistance_fOhm_m2": 0.664, "conductance_per_fOhm_m2": 0.6462, "perfect_crystal's_ballistic_conductance_per_fOhm_m2": 1.13, "percent_of_channels_reflected": 42.9, "program's_estimate_of_the_k_sum's_error_in_the_conductance_percent": 0.6}, "LAK": {"specific_resistance_fOhm_m2": 0.689, "conductance_per_fOhm_m2": 0.6347, "perfect_crystal's_ballistic_conductance_per_fOhm_m2": 1.13, "percent_of_channels_reflected": 43.8, "program's_estimate_of_the_k_sum's_error_in_the_conductance_percent": 0.6}}, "range_across_methods_as_percent_of_their_mean": 3.7, "resistivity_that_one_such_boundary_across_a_line_every_10_nm_would_add_uOhm_cm": {"r²SCAN": 6.88, "PBEsol": 6.64, "LAK": 6.89}, "copper_calculated_likewise": {"boundary": "Σ5 (210)[001] symmetric tilt boundary", "specific_resistance_fOhm_m2": {"r²SCAN": 0.142, "PBEsol": 0.14, "LAK": 0.146}, "this_boundary's_over_that": {"r²SCAN": 4.8, "PBEsol": 4.7, "LAK": 4.7}}, "the_boundary": {"about": "In r²SCAN, for the clean boundary in the periodic bicrystal. A bond joins unlike atoms within 2.87 Å. An atom is disturbed if its neighbours lie, as a root mean square, over a tenth of the shortest bond from their places in either grain. The grains are distorted even in their middles, so the bicrystal's two boundaries interact. ", "lattice_constants_A": [4.586, 4.586, 4.586], "energy_J_m2": 1.798, "excess_volume_A3_per_A2": 0.36, "repeat's_area_A2": 52.6, "the_boundary's_plane_is": "no mirror or glide plane", "disturbed_atoms_per_nm2": 41.8, "net_bonds_missing_per_nm2": 9.5, "shortest_distances_A": {"bicrystal": {"N–N": 2.91, "N–Zr": 2.11, "Zr–Zr": 2.95}, "bulk": {"N–N": 3.24, "N–Zr": 2.29, "Zr–Zr": 3.24}}}, "its_electrons": {"method": "r²SCAN", "percent_reflected_at_0.15_eV_below_the_Fermi_level_at_it_and_0.15_eV_above": [45, 44, 42], "least_and_most_Bader_charge_e": {"between_the_crystals": {"N": [-1.98, -1.83], "Zr": [1.67, 2.07]}, "in_the_lower_crystal": {"N": -1.98, "Zr": 1.98}}}, "structure": {"repeat_in_the_plane_A": [[4.5859, 0.0, 0.0], [2.2929, 11.4647, 0.0]], "lower_crystal": {"fills_the_heights_below_A": -0.061, "vectors_A": [[-4.5859, 0.0, 0.0], [2.2929, -11.4647, 0.0], [0.0, 3.2101, 0.4586]], "atoms_A": [["Zr", 3.439, 7.783, 2.92], ["N", 5.732, 7.324, 6.13]]}, "atoms_between_A": [["N", 3.439, -0.024, 0.158], ["Zr", 1.146, -0.012, 0.191], ["N", 3.439, 3.198, 0.627], ["Zr", 1.146, 3.204, 0.637], ["N", 3.439, 6.416, 1.087], ["Zr", 5.732, 6.418, 1.096], ["N", 3.439, 9.617, 1.541], ["Zr", 5.732, 9.618, 1.54], ["N", 1.146, 1.354, 1.996], ["Zr", 3.439, 1.356, 1.976], ["N", 1.146, 4.584, 2.457], ["Zr", 3.439, 4.58, 2.438], ["N", 5.732, 7.81, 2.934], ["Zr", 3.439, 7.795, 2.922], ["N", 5.732, 10.985, 3.377], ["Zr", 3.439, 10.984, 3.393], ["N", 3.439, 2.731, 3.823], ["Zr", 1.146, 2.729, 3.802], ["N", 3.439, 5.962, 4.293], ["Zr", 5.732, 5.958, 4.282], ["N", 3.439, 9.181, 4.769], ["Zr", 5.732, 9.162, 4.804], ["N", 1.146, 0.873, 5.207], ["Zr", 3.439, 0.884, 5.218], ["N", 1.146, 4.089, 5.615], ["Zr", 3.439, 4.12, 5.639], ["N", 5.732, 7.388, 6.16], ["Zr", 3.439, 7.372, 6.129], ["N", 5.732, 10.523, 6.636], ["Zr", 3.439, 10.517, 6.678], ["Zr", 1.146, 2.253, 6.984], ["N", 3.439, 2.211, 6.982], ["Zr", 1.146, 5.516, 7.38], ["N", 3.439, 5.539, 7.458], ["N", 3.439, 8.778, 8.099], ["Zr", 5.732, 8.747, 8.141], ["Zr", 3.439, 0.431, 8.472], ["N", 1.146, 0.396, 8.5], ["Zr", 3.439, 3.615, 8.703], ["N", 1.146, 3.613, 8.742], ["Zr", 3.439, 6.847, 9.262], ["N", 5.732, 6.957, 9.347], ["N", 5.732, 10.079, 10.086], ["Zr", 1.146, 1.858, 10.21], ["Zr", 3.439, 10.045, 10.206], ["N", 3.439, 1.86, 10.214], ["Zr", 1.146, 5.099, 10.352], ["N", 3.439, 5.051, 10.382], ["Zr", 3.439, 0.191, 11.817], ["N", 1.146, 0.217, 11.812], ["Zr", 3.439, 3.459, 11.815], ["N", 1.146, 3.396, 11.822], ["N", 3.439, 8.475, 11.987], ["Zr", 5.732, 8.49, 11.984], ["N", 3.439, 5.108, 13.265], ["Zr", 1.146, 5.13, 13.275], ["Zr", 1.146, 1.888, 13.437], ["N", 3.439, 1.913, 13.446], ["N", 5.732, 10.158, 13.597], ["Zr", 3.439, 10.245, 13.604], ["Zr", 3.439, 7.15, 13.861], ["N", 5.732, 7.071, 14.142], ["N", 1.146, 3.641, 14.885], ["Zr", 3.439, 3.716, 14.956], ["Zr", 3.439, 0.468, 15.18], ["N", 1.146, 0.477, 15.202], ["Zr", 5.732, 8.779, 15.476], ["N", 3.439, 8.763, 15.506], ["N", 3.439, 5.569, 16.176], ["Zr", 1.146, 5.549, 16.231], ["N", 3.439, 2.256, 16.648], ["Zr", 1.146, 2.292, 16.636], ["Zr", 3.439, 10.556, 16.976], ["N", 5.732, 10.552, 17.004], ["N", 5.732, 7.429, 17.434], ["Zr", 3.439, 7.366, 17.432], ["N", 1.146, 4.131, 17.997], ["Zr", 3.439, 4.132, 18.023], ["N", 1.146, 0.906, 18.425], ["Zr", 3.439, 0.921, 18.428], ["N", 3.439, 9.19, 18.832], ["Zr", 5.732, 9.19, 18.817], ["N", 3.439, 6.007, 19.319], ["Zr", 5.732, 6.0, 19.312], ["N", 3.439, 2.747, 19.827], ["Zr", 1.146, 2.762, 19.818], ["N", 5.732, 11.005, 20.246], ["Zr", 3.439, 11.004, 20.245], ["N", 5.732, 7.831, 20.685], ["Zr", 3.439, 7.827, 20.696], ["N", 1.146, 4.616, 21.16], ["Zr", 3.439, 4.608, 21.173], ["N", 1.146, 1.391, 21.625], ["Zr", 3.439, 1.385, 21.645], ["N", 3.439, 9.636, 22.089], ["Zr", 5.732, 9.643, 22.077], ["N", 3.439, 6.441, 22.531], ["Zr", 5.732, 6.445, 22.527], ["N", 3.439, 3.23, 22.991], ["Zr", 1.146, 3.228, 22.997], ["N", 3.439, 0.001, 23.463], ["Zr", 1.146, 0.01, 23.428]], "upper_crystal": {"fills_the_heights_above_A": 23.683, "vectors_A": [[4.5859, 0.0, 0.0], [-2.2929, 11.4647, 0.0], [0.0, -3.2101, 0.4586]], "atoms_A": [["Zr", 3.439, 3.682, 14.741], ["N", 1.146, 4.141, 17.951]]}}, "notes_on_the_results": {"doubts": ["The bicrystal in which it was searched was distorted even in its grains' middles, so thicker grains may have another form.", "In the transmission's longer slab r²SCAN leaves a force of 0.34 eV/Å on a relaxed atom."]}, "run_times": ["r²SCAN relaxation between two leads, in our DFT code (162 atoms): 19 s on one H100.", "r²SCAN transmission in our DFT code (234 atoms): 156 s on one H100.", "PBEsol transmission in our DFT code (234 atoms): 138 s on one H100.", "LAK transmission in our DFT code (234 atoms): 181 s on one H100."]}